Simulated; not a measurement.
{"formula": "UNbO5", "space_group": "P222_1", "property": "relaxed structure and formation energy", "method": {"name": "r²SCAN+U (U = 1 eV on uranium)", "program": "dft", "known_error": "On oxides and halides of Ce and uranium in our tests, it missed measured formation enthalpies by 0.04 eV per atom on average."}, "notes": ["A learned potential took the relaxation's first steps, and DFT finished it. No distortion of lower symmetry was looked for, except any that an order of spins or orbitals brings, so the crystal may be unstable against one.", "The values with spin–orbit coupling rest on a further run, with no atom moved and the spins started along c. All the others leave it out.", "The hull is built from a list of measured and predicted phases of these elements, in the same method. Most of those were relaxed by a learned potential and then loosely by DFT, which in a few left the potential's cell as it was.", "The energies of the metals with a U, and of O₂, F₂ and Cl₂, each have a shift that is fitted to measured formation enthalpies.", "A label such as O1 counts that element's sites, in the structure's order.", "The relaxed crystal is itself among the listed phases, one from the Materials Project.", "The moments on uranium are the spins alone, without the orbital moment, which opposes the spin and is usually as large or larger. The real moments on uranium, and their order, may be quite different, or they may vanish.", "Uranium has no stable isotope, so this crystal is radioactive.", "Its gap is called direct or indirect in the zone of the magnetic cell, which is twice as large as the crystal's primitive cell and folds its bands.", "The formation energy isn't corrected for spin–orbit coupling.", "In our tests on UO₂, CeO₂ and CeF₃, the gap in r²SCAN+U was about 1 to 3 eV too narrow (against the measured gaps in Chen and Kaltsoyannis, J. Phys. Chem. C 126, 11426, 2022; Lukens et al., Chemical Science, 2023; and Itoh et al., Journal of Luminescence, 2009).", "With spin–orbit coupling a gap in r²SCAN+U is usually too narrow, so it needn't be nearer the real one than the gap without.", "r²SCAN+U can choose the wrong magnetic order, or give one to a crystal that really has none."], "caution": "Some of these results are doubtful; see the notes after them.", "values": {"formation_energy_eV_per_atom": -3.25, "energy_above_hull_meV_per_atom": 0, "band_gap_eV": 1.81, "gap_is_direct": true, "least_direct_gap_eV": 1.81, "density_g_per_cm3": 6.89, "volume_Å3_per_atom": 14.15, "magnetic_order": "antiferromagnetic", "kind_of_order_is_decided_in_this_method": true, "net_moment_μB_per_formula_unit": 0.0, "band_gap_with_spin_orbit_eV": 1.64, "dimensions_of_bonding": 3, "is_polar": false, "nearest_neighbours_Å": {"Nb–O": 1.76, "U–O": 2.05}, "neighbours": {"U": "7 O at 2.05 to 2.41 Å [UO₇ pentagonal bipyramid]", "Nb": "6 O (1 at 1.76, 4 at 1.98 to 2.01 and 1 at 2.34 Å) [NbO₆ octahedron, uneven bonds, angles 80 to 100°]", "O1": "2 Nb at 1.76 and 2.34 Å (180° apart)", "O2": "2 Nb at 1.98 Å (147° apart) and 1 U at 2.40 Å", "O3": "2 U at 2.05 Å (178° apart)", "O4": "1 Nb at 2.01 Å and 2 U at 2.18 and 2.41 Å"}, "shortest_distances_of_other_pairs_Å": {"U–Nb": 3.51, "U–U": 3.77, "Nb–Nb": 3.79}, "lowest_mixture_of_other_formulas": [{"formula": "Nb2O5", "space_group": "C2/c", "share_of_atoms": 0.5, "formation_energy_eV_per_atom": -2.995, "structure_is_from": "the Materials Project"}, {"formula": "U2O5", "space_group": "C2/c", "share_of_atoms": 0.5, "formation_energy_eV_per_atom": -3.477, "structure_is_by_analogy": true}], "energy_above_that_mixture_meV_per_atom": -14}, "structure": {"cell": {"a": 4.105, "b": 6.464, "c": 7.465}, "sites": [["U", "2c", 0, 0.4569, 0.25], ["Nb", "2a", 0.9174, 0, 0], ["O", "2a", 0.4877, 0, 0], ["O", "2c", 0, 0.0857, 0.25], ["O", "2d", 0.5, 0.4512, 0.25], ["O", "4e", 0.0104, 0.304, 0.5437]], "relaxed_in": "r²SCAN+U (U = 1 eV on uranium)", "before_relaxation": {"source": "a calculated one from the Materials Project", "space_group": "P222_1", "cell": {"a": 4.105, "b": 6.484, "c": 7.494}, "sites": [["U", "2c", 0, 0.4574, 0.25], ["Nb", "2a", 0.9182, 0, 0], ["O", "2a", 0.4818, 0, 0], ["O", "2c", 0, 0.0897, 0.25], ["O", "2d", 0.5, 0.4496, 0.25], ["O", "4e", 0.011, 0.3059, 0.5451]]}}, "notes_on_the_results": {"notes": ["Through its 7 O, U shares edges with 2 U and 2 Nb, and corners with 2 U and 2 Nb. Through its 6 O, Nb shares edges with 2 U, and corners with 2 U and 4 Nb (Nb–O–Nb 147 to 180°).", "The formation energy is relative to uranium's fitted energy, bcc Nb and O₂'s fitted energy.", "Another structure of this formula, one from the Materials Project in space group Pcca, is level with the crystal, and has nearly the same volume.", "Occupations of the f shells' natural orbitals, out of 1 for each spin, with U = 1 eV on uranium: U, majority 0.99, 0.29, 0.17, 0.15, 0.11, 0.08, 0.06 and minority 0.21, 0.13, 0.12, 0.10, 0.07, 0.06, 0.02. These 5f orbitals are found without spin–orbit coupling, which would mix them, so the real states are combinations of them.", "The electrons with a U may settle in several states, and this is the lowest that a search found in this cell."]}, "run_times": {"relaxation_and_ground_state": ["The learned potential PET-OMat, first guess at the structure, which DFT may not use (14 atoms): 8 s on 4 vCPUs (Intel Xeon).", "r²SCAN+U single point, 19 runs: from 36 s (14 atoms, 45 k-points, light settings) to 95 s (28 atoms, 16 k-points, spin-polarised, light settings) on 4 vCPUs (Intel Xeon), summing to 22 min.", "r²SCAN+U single point, 3 runs (spin-polarised): from 42 s (28 atoms, 120 k-points) to 87 s (14 atoms, 240 k-points) on 16 vCPUs, summing to 3.0 min.", "r²SCAN+U search for the lowest filling of the orbitals, 2 runs (spin-polarised, light settings): 46 s (28 atoms, 8 k-points) and 60 s (14 atoms, 18 k-points) on 4 vCPUs (Intel Xeon).", "r²SCAN+U relaxation (14 atoms, 54 k-points, spin-polarised, 8 steps): 1.7 min on 16 vCPUs (Intel Xeon).", "r²SCAN+U single point with band energies, 3 runs (28 atoms, spin-polarised): from 61 s (3×3×3 k-mesh, bands at 14 k-points) to 3.6 min (120 k-points, bands at 66 k-points) on 16 vCPUs (Intel Xeon), summing to 6.4 min.", "r²SCAN+U+SOC single point with band energies, 2 runs (28 atoms, 3×3×3 k-mesh): 2.5 min (bands at 14 k-points) and 31 min (with a search for the band edges over many further k-points) on 16 vCPUs.", "Together these used 13 vCPU-hours."]}}